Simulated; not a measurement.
{"formula": "CaBi2O4", "space_group": "Fdd2", "property": "refractive index and optical absorption", "method": {"name": "r²SCAN with spin–orbit coupling, by independent particles, with the shift that would give HSE06's gap without the coupling, and without excitons, local fields or phonons", "program": "dft", "known_error": "In our tests it missed 15 measured gaps of compounds of Tl, Pb or Bi by 0.4 eV on average, mostly too low, and eight refractive indices were 4% too high."}, "notes": ["Each transition is smeared by 0.1 eV, which limits how well an onset is placed.", "The remaining notes are on the crystal's structure and ground state.", "The gap in r²SCAN is typically 20 to 30% too narrow, by our tests.", "With spin–orbit coupling a gap in r²SCAN is usually too narrow, so it needn't be nearer the real one than the gap without."], "caution": "Some of these results are doubtful; see the notes after them.", "values": {"refractive_index_at_long_wavelengths": 2.48, "electronic_permittivity": 6.14, "refractive_index_at_589_nm": 2.78, "refractive_index_at_589_nm_by_polarisation": {"along a": 2.81, "along b": 2.93, "along c": 2.59}, "birefringence_at_long_wavelengths": 0.181, "birefringence_at_589_nm": 0.34, "abbe_number": null, "onset_of_direct_absorption_at_1_per_μm_eV": 1.86, "onset_above_band_gap_eV": 0.3, "onset_of_direct_absorption_at_10_per_μm_eV": 2.75, "direct_absorption_at_589_nm_per_μm": 2.8, "efficiency_of_an_ideal_solar_cell_0.5_μm_thick_by_direct_absorption_percent": 20.1}, "structure": {"cell": {"a": 11.526, "b": 12.029, "c": 6.681}, "sites": [["Ca", "8a", 0, 0, 0], ["Bi", "16b", 0.0487, 0.2417, 0.7488], ["O", "16b", 0.1299, 0.1657, 0.4911], ["O", "16b", 0.1167, 0.4059, 0.2422]], "relaxed_in": "r²SCAN", "starting_structure": "a calculated one from the Alexandria database"}, "ground_state": {"method": "r²SCAN", "program": "dft", "energy_above_hull_meV_per_atom": 135, "magnetic_order": "none"}, "notes_on_the_results": {"notes": ["Every transition is moved up by 0.44 eV, which without the coupling would make the least direct gap 2.28 eV, as in HSE06. The coupling narrows r²SCAN's least direct gap by 0.45 eV, to 1.39 eV, which the shift makes 1.83 eV. It narrows r²SCAN's band gap by 0.65 eV, and the same change turns the 2.21 eV in HSE06 into 1.56 eV.", "Some polarisation reaches 1 per μm at 1.83 eV, and at 2.56 eV all of them do, a spread of 0.73 eV. By axis, it is first reached at 1.83 eV along a, 1.91 eV along b and 2.56 eV along c.", "Up to 9 eV, the mean ε₂, smoothed by 0.1 eV, has peaks of 6.3 at 6.0 eV and 5.0 at 7.5 eV.", "Light of 589 nm lies above the direct gap, so the index there is the real part of a complex one, which we haven't tested and which can change fast with the wavelength. The mean index rises by 0.1709 from 656 to 486 nm, for an Abbe number of 10.4, which doesn't count, since the crystal absorbs at or near those wavelengths.", "Sunlight (AM1.5G) offers 26.8 mA/cm² above the band gap of 1.56 eV, of which a film 500 nm thick on a mirror, with no reflection at its front, absorbs 17.4 by direct transitions. With only the radiative loss of a perfect absorber with that gap, a film's efficiency would be 20.1%.", "Without the coupling, by the same functional and shift, absorption would reach 1 per μm at 2.34 eV, which is 0.13 eV above its band gap of 2.21 eV; the spread between polarisations would be 1.04 eV; the index at 589 nm would be 2.59; a film's efficiency would be 14.1%.", "The remaining notes are on the crystal's structure and ground state.", "The crystal lies 135 meV per atom above another structure of this formula, one from the Materials Project in space group C2/c."]}, "run_times": {"this_property": ["r²SCAN single point (14 atoms, 45 k-points): 7 s on 4 vCPUs (AMD EPYC).", "HSE06 single point with band energies (14 atoms, 45 k-points, bands at 4 k-points): 18 s on 16 vCPUs (AMD EPYC).", "r²SCAN+SOC single point with band energies (14 atoms, 45 k-points, with a search for the band edges over many further k-points): 26 s on 16 vCPUs (AMD EPYC).", "r²SCAN+SOC single point with independent-particle optics (14 atoms, 5×5×5 k-mesh, 15×15×15 k-mesh for the optics, 244 bands): 12 min on 16 vCPUs (AMD EPYC).", "r²SCAN single point with independent-particle optics (14 atoms, 5×5×5 k-mesh, 15×15×15 k-mesh for the optics, 122 bands): 1.7 min on 16 vCPUs (AMD EPYC).", "r²SCAN single point with independent-particle optics (14 atoms, 105 k-points, 122 bands, k·p interpolation between the k-points): 79 s on 4 vCPUs (Intel Xeon).", "Together these used 3.9 vCPU-hours."]}}